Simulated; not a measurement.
{"formula": "SnV2O7", "space_group": "Pa-3", "property": "refractive index and optical absorption", "method": {"name": "r²SCAN by independent particles, moved to HSE06's gap, without excitons, local fields, phonons or spin–orbit coupling", "program": "dft", "known_error": "In our tests on 54 crystals with direct gaps over 1.2 eV, it missed the refractive index measured below the gap by 3% on average, while Abbe numbers were about a quarter too high, and absorption near the edge was often only half the measured."}, "notes": ["The onsets share the error of HSE06's gap. In our tests on 35 oxides of early transition metals to which it gave over 4 eV, HSE06's gap was always wider than the measured one, mostly an edge of absorption, by 1.0 eV on average.", "The remaining notes are on the crystal's structure and ground state.", "In our tests on thirteen oxides of pentavalent V, the gap in r²SCAN was from 13% narrower than the measured one to 30% wider, and more often wider."], "structure": {"cell": {"a": 8.77}, "sites": [["Sn", "4a", 0, 0, 0], ["V", "8c", 0.3839, 0.3839, 0.3839], ["O", "4b", 0.5, 0.5, 0.5], ["O", "24d", 0.0616, 0.7011, 0.4033]], "relaxed_in": "r²SCAN", "starting_structure": "a calculated one from the Materials Project"}, "values": {"refractive_index_at_long_wavelengths": 1.9, "electronic_permittivity": 3.59, "refractive_index_at_589_nm": 1.96, "abbe_number": 20, "onset_of_direct_absorption_at_1_per_μm_eV": 4.58, "onset_above_band_gap_eV": 0.3, "onset_of_direct_absorption_at_10_per_μm_eV": 4.68, "direct_absorption_at_589_nm_per_μm": 0, "efficiency_of_an_ideal_solar_cell_0.5_μm_thick_by_direct_absorption_percent": 0.0}, "ground_state": {"method": "r²SCAN", "program": "dft", "energy_above_hull_meV_per_atom": 0, "magnetic_order": "none"}, "notes_on_the_results": {"notes": ["Every transition is moved up by 1.11 eV, which makes the least direct gap 4.28 eV, as in HSE06. That is also its band gap.", "The transition across r²SCAN's least direct gap, at Γ, is forbidden or nearly so: its Kane energy 2|p|²/m is under 0.01 eV. The first transition at that point whose mean Kane energy is 1 eV or more lies 0.77 eV higher.", "Direct absorption that is under 1 per μm, but can still matter in a thick piece, begins at the least direct gap of 4.28 eV.", "Up to 11 eV, the mean ε₂, smoothed, has 5 peaks, of which the lowest in energy and the most prominent are 5.0 at 5.1 eV, 5.1 at 6.0 eV, 3.9 at 8.4 eV and 5.3 at 9.7 eV."]}, "run_times": {"this_property": ["HSE06 single point (40 atoms, 3×3×3 k-mesh): 23 s on 16 vCPUs (AMD EPYC).", "r²SCAN single point with independent-particle optics (40 atoms, 32 k-points, 176 empty bands): 3.0 min on 16 vCPUs (AMD EPYC).", "r²SCAN single point with independent-particle optics (40 atoms, 32 k-points, 1 k-point for the optics, 107 empty bands): 40 s on 4 vCPUs (AMD EPYC).", "Together these used 58 vCPU-minutes."]}}